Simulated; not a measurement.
{"material": "amorphous Be₂Y₂O₅ on GaN", "family": "amorphous insulators on GaN and silicon carbide", "design": {"channel": "GaN", "host": "Be", "guest": "Y", "share": 0.5, "nitrogen": 0}, "what": "one cell of amorphous Be₂Y₂O₅", "formula": "Be26Y26O65", "method": "Quenched from the melt with the learned potential PET-MAD, which also gave the vibrations, and relaxed with its cell in r²SCAN (our DFT code). The gap with vibrations is from one snapshot, so its difference from the gap at rest is noisy. A gap is at Γ. It passes over one filled level for every 20 anions, and up to as many empty ones that are spread over fewer than ten atoms. The optical permittivity is from r²SCAN in VASP.", "check_against_measurements": {"summary": "Barriers for holes were compared with 18 photoemission values from three groups, mostly of simple oxides on GaN. A change of insulator within one group's values was 0.63 eV off, against 1.03 eV for predicting no change, but among the metal oxides alone it was hardly better than predicting no change. Barriers for electrons failed the same check (1.6 eV off, no better than no change), and oxynitrides, the interface's own dipole and the other properties are unchecked.", "properties": {"barrier for holes": {"bar": "missed, with an error in a change of 0.63 eV, where 0.5 was allowed and predicting no change gives 1.03", "least_change_taken_as_resolved": "0.65 eV"}}, "failed": {"barrier for electrons": "an error in a change of 1.63 eV, against a bar of 0.50 and 1.60 for predicting no change"}}, "known_limit": "Against 12 measured cases on GaN and SiC, ten of this method's conduction edges were within about 0.8 eV, as often high as low. MgO's was about 3 eV too low, and that of an oxide of Al and Ti 1.5 eV too high. So a change in the barrier for electrons between insulators was no better than predicting none.", "caveats": ["By our own rule, a cell is partly crystallised if its cations' strongest Bragg peak is over half a perfect crystal's. Glassy ones have 0.15 to 0.4 of it, and some lie between.", "The hybrid's gaps of these glasses can miss those of real films by about 2 eV either way. Silica's is 9.9 eV against a measured 8.9 (Afanas'ev and Stesmans, 2000), and MgO's barriers on GaN are 2.3 eV for holes and 0.1 for electrons, against a measured 1.2 and 2.8 (Supardan and colleagues, 2019)."], "quench_ps": 14.1, "partly_crystallised": false, "density_g_cm3": 4.443, "optical_permittivity_zz": 3.495, "gap_ev": {"r2scan": 4.896, "hse06": 5.924, "dielectric_dependent_pbe0": 7.0, "dielectric_dependent_pbe0_with_vibrations": 6.637}, "cations": {"Be": {"anions_around": 3.731, "median_bond_angstrom": 1.626}, "Y": {"anions_around": 7.0, "median_bond_angstrom": 2.326}}, "largest_force_left_ev_angstrom": 0.023, "structure_from_learned_potential": {"lattice_angstrom": [[11.042, 0.0, 0.0], [0.0, 11.042, 0.0], [0.0, 0.0, 11.042]], "sites_fractional": [["O", 0.7546, 0.3587, 0.7707], ["O", 0.089, 0.7744, 0.4675], ["O", 0.8498, 0.835, 0.4847], ["Y", 0.6553, 0.8766, 0.4346], ["Be", 0.3976, 0.0786, 0.4234], ["O", 0.5056, 0.5681, 0.677], ["O", 0.6331, 0.1344, 0.8388], ["Be", 0.5122, 0.7408, 0.9708], ["Y", 0.7976, 0.0588, 0.7431], ["Be", 0.0234, 0.7548, 0.3381], ["O", 0.5114, 0.7671, 0.2775], ["Be", 0.4499, 0.7051, 0.1586], ["Be", 0.8078, 0.8349, 0.6235], ["O", 0.7921, 0.1954, 0.5849], ["Be", 0.4799, 0.5646, 0.8169], ["O", 0.2759, 0.7541, 0.6185], ["Be", 0.1493, 0.6587, 0.7816], ["Y", 0.1255, 0.433, 0.9343], ["Be", 0.2931, 0.2408, 0.8875], ["Be", 0.8202, 0.6927, 0.4869], ["O", 0.9051, 0.8777, 0.7194], ["O", 0.1207, 0.375, 0.1243], ["O", 0.7, 0.9121, 0.2354], ["O", 0.7271, 0.6497, 0.3771], ["Be", 0.4259, 0.7742, 0.3878], ["Y", 0.0908, 0.8852, 0.6469], ["O", 0.0538, 0.6252, 0.0004], ["O", 0.8453, 0.1014, 0.1513], ["O", 0.085, 0.1318, 0.2561], ["O", 0.6258, 0.3477, 0.0951], ["O", 0.2252, 0.5457, 0.8062], ["Be", 0.6875, 0.9197, 0.9647], ["O", 0.9486, 0.1798, 0.8022], ["Y", 0.8697, 0.4914, 0.3426], ["Y", 0.2551, 0.1607, 0.6471], ["O", 0.4118, 0.8901, 0.7305], ["Y", 0.4949, 0.9767, 0.1997], ["Y", 0.3065, 0.5231, 0.6243], ["O", 0.4141, 0.4506, 0.4681], ["O", 0.2921, 0.7812, 0.3684], ["O", 0.0422, 0.6646, 0.6917], ["O", 0.143, 0.0359, 0.7535], ["O", 0.7786, 0.4299, 0.5341], ["O", 0.7426, 0.6896, 0.613], ["Y", 0.7061, 0.1696, 0.0319], ["Be", 0.4337, 0.3505, 0.3609], ["Y", 0.9137, 0.7622, 0.8879], ["O", 0.1631, 0.8926, 0.1153], ["O", 0.5768, 0.3677, 0.3354], ["O", 0.427, 0.6887, 0.8577], ["O", 0.3349, 0.0666, 0.2899], ["Y", 0.5355, 0.3016, 0.7821], ["Y", 0.2321, 0.7318, 0.0321], ["Be", 0.9595, 0.641, 0.1199], ["Y", 0.4572, 0.0047, 0.8912], ["O", 0.6887, 0.9197, 0.6382], ["Y", 0.6435, 0.1874, 0.4349], ["O", 0.8573, 0.315, 0.9876], ["Y", 0.1807, 0.4936, 0.2886], ["O", 0.0268, 0.3729, 0.3496], ["O", 0.9828, 0.8833, 0.2977], ["Be", 0.6595, 0.3078, 0.2328], ["Be", 0.2, 0.0029, 0.0357], ["O", 0.6168, 0.8176, 0.9025], ["Be", 0.7389, 0.3225, 0.6256], ["O", 0.3438, 0.3603, 0.251], ["O", 0.7972, 0.3109, 0.2876], ["O", 0.5659, 0.6374, 0.0761], ["O", 0.3289, 0.0585, 0.0387], ["O", 0.1805, 0.5768, 0.4816], ["O", 0.9315, 0.6038, 0.4966], ["O", 0.0886, 0.0767, 0.9935], ["Y", 0.4485, 0.448, 0.0894], ["O", 0.485, 0.7931, 0.5162], ["Be", 0.0575, 0.6452, 0.5368], ["Be", 0.0467, 0.2789, 0.737], ["Be", 0.915, 0.947, 0.4153], ["Y", 0.9632, 0.9559, 0.1107], ["O", 0.1937, 0.7833, 0.8372], ["O", 0.8064, 0.0512, 0.3881], ["Be", 0.8815, 0.3073, 0.8432], ["Y", 0.8731, 0.5307, 0.6839], ["O", 0.8183, 0.9556, 0.9379], ["Be", 0.4408, 0.3259, 0.5512], ["O", 0.3623, 0.339, 0.6681], ["Be", 0.2237, 0.7222, 0.4756], ["O", 0.5308, 0.0217, 0.4103], ["O", 0.323, 0.3283, 0.9905], ["O", 0.163, 0.2523, 0.8343], ["Be", 0.753, 0.0501, 0.2524], ["Y", 0.5785, 0.7642, 0.7098], ["O", 0.3343, 0.606, 0.1538], ["Be", 0.0805, 0.1189, 0.8549], ["O", 0.5966, 0.0039, 0.0321], ["O", 0.5324, 0.4654, 0.897], ["Y", 0.9584, 0.2686, 0.1711], ["O", 0.3068, 0.9954, 0.5241], ["O", 0.9861, 0.4016, 0.791], ["Y", 0.1737, 0.9597, 0.3488], ["O", 0.4228, 0.8157, 0.0608], ["Y", 0.7355, 0.4785, 0.9783], ["O", 0.5859, 0.3201, 0.5914], ["Y", 0.7148, 0.7192, 0.1873], ["O", 0.8022, 0.6156, 0.8518], ["Be", 0.3231, 0.78, 0.7668], ["O", 0.0279, 0.0143, 0.4922], ["Y", 0.9633, 0.2017, 0.4634], ["Be", 0.3724, 0.8732, 0.5857], ["O", 0.887, 0.7682, 0.0858], ["O", 0.6325, 0.1502, 0.2296], ["O", 0.0305, 0.639, 0.2548], ["Y", 0.6026, 0.517, 0.4967], ["O", 0.836, 0.5501, 0.1426], ["O", 0.0874, 0.2599, 0.6029], ["O", 0.4143, 0.2206, 0.4594], ["O", 0.3843, 0.1654, 0.8134], ["Y", 0.2524, 0.2083, 0.1627]]}, "structure_after_r2scan": {"lattice_angstrom": [[10.961, 0.026, -0.142], [0.026, 11.06, 0.09], [-0.142, 0.09, 11.058]], "sites_fractional": [["O", 0.7537, 0.358, 0.768], ["O", 0.0886, 0.7751, 0.4704], ["O", 0.8517, 0.8344, 0.4863], ["Y", 0.6555, 0.8757, 0.4339], ["Be", 0.3975, 0.0793, 0.4218], ["O", 0.5081, 0.5625, 0.6765], ["O", 0.6336, 0.1331, 0.8355], ["Be", 0.5147, 0.7394, 0.9684], ["Y", 0.7977, 0.0587, 0.7439], ["Be", 0.0244, 0.7559, 0.3389], ["O", 0.5078, 0.7685, 0.2751], ["Be", 0.4503, 0.7049, 0.1551], ["Be", 0.8096, 0.8356, 0.6236], ["O", 0.7909, 0.1952, 0.5845], ["Be", 0.4823, 0.5623, 0.8156], ["O", 0.2798, 0.7522, 0.6184], ["Be", 0.1543, 0.657, 0.7809], ["Y", 0.1279, 0.4322, 0.9354], ["Be", 0.2944, 0.24, 0.8902], ["Be", 0.8204, 0.6926, 0.4861], ["O", 0.907, 0.8757, 0.7225], ["O", 0.1184, 0.3765, 0.1251], ["O", 0.6995, 0.9125, 0.2354], ["O", 0.7265, 0.6509, 0.3757], ["Be", 0.4243, 0.7739, 0.3855], ["Y", 0.0919, 0.8828, 0.6511], ["O", 0.0516, 0.6255, 0.0006], ["O", 0.844, 0.1031, 0.1543], ["O", 0.0831, 0.1344, 0.2618], ["O", 0.6287, 0.3473, 0.0953], ["O", 0.2305, 0.5433, 0.8079], ["Be", 0.6894, 0.9225, 0.9651], ["O", 0.9481, 0.1817, 0.8044], ["Y", 0.8679, 0.4904, 0.3453], ["Y", 0.2507, 0.1581, 0.6512], ["O", 0.4154, 0.8896, 0.7284], ["Y", 0.4914, 0.9782, 0.1967], ["Y", 0.3066, 0.5196, 0.624], ["O", 0.4107, 0.4505, 0.4637], ["O", 0.2889, 0.7829, 0.3683], ["O", 0.0453, 0.6625, 0.6908], ["O", 0.1423, 0.0332, 0.7628], ["O", 0.7776, 0.4305, 0.5337], ["O", 0.7422, 0.6894, 0.61], ["Y", 0.705, 0.1701, 0.0299], ["Be", 0.4331, 0.3501, 0.3577], ["Y", 0.9108, 0.7602, 0.891], ["O", 0.16, 0.8934, 0.1084], ["O", 0.576, 0.3707, 0.3302], ["O", 0.4348, 0.688, 0.8515], ["O", 0.3323, 0.0655, 0.2891], ["Y", 0.5358, 0.3021, 0.7784], ["Y", 0.2289, 0.7326, 0.0329], ["Be", 0.9592, 0.6414, 0.1226], ["Y", 0.4546, 0.0009, 0.891], ["O", 0.6901, 0.9189, 0.6376], ["Y", 0.6417, 0.1869, 0.4338], ["O", 0.8562, 0.3159, 0.987], ["Y", 0.1821, 0.492, 0.2914], ["O", 0.0283, 0.3746, 0.3497], ["O", 0.982, 0.8853, 0.2987], ["Be", 0.6601, 0.306, 0.2328], ["Be", 0.2, 0.0061, 0.0354], ["O", 0.6224, 0.8172, 0.9053], ["Be", 0.7377, 0.3221, 0.624], ["O", 0.3418, 0.3601, 0.2479], ["O", 0.7982, 0.3066, 0.2953], ["O", 0.5659, 0.6364, 0.0763], ["O", 0.331, 0.0576, 0.0402], ["O", 0.1801, 0.5776, 0.482], ["O", 0.9317, 0.6027, 0.4969], ["O", 0.0906, 0.0904, 0.0018], ["Y", 0.4496, 0.4467, 0.092], ["O", 0.4859, 0.7919, 0.5145], ["Be", 0.0582, 0.6455, 0.5385], ["Be", 0.0447, 0.2801, 0.7384], ["Be", 0.9153, 0.9469, 0.417], ["Y", 0.9617, 0.959, 0.1105], ["O", 0.2002, 0.7804, 0.835], ["O", 0.8047, 0.0498, 0.3901], ["Be", 0.8798, 0.3086, 0.8431], ["Y", 0.872, 0.5315, 0.6836], ["O", 0.8204, 0.9604, 0.9391], ["Be", 0.439, 0.324, 0.5462], ["O", 0.3605, 0.3334, 0.661], ["Be", 0.2238, 0.7226, 0.4765], ["O", 0.5302, 0.0212, 0.4088], ["O", 0.3214, 0.3274, 0.9931], ["O", 0.1639, 0.2527, 0.8333], ["Be", 0.7512, 0.0505, 0.2535], ["Y", 0.5824, 0.7626, 0.7102], ["O", 0.3358, 0.6061, 0.152], ["Be", 0.0807, 0.1225, 0.8593], ["O", 0.597, 0.0039, 0.0314], ["O", 0.532, 0.4619, 0.8982], ["Y", 0.9568, 0.2717, 0.1729], ["O", 0.3081, 0.9976, 0.5251], ["O", 0.9858, 0.4022, 0.7925], ["Y", 0.172, 0.9633, 0.3543], ["O", 0.4223, 0.8146, 0.0528], ["Y", 0.7347, 0.4798, 0.9794], ["O", 0.5852, 0.3196, 0.5882], ["Y", 0.7148, 0.7215, 0.1864], ["O", 0.799, 0.6151, 0.8496], ["Be", 0.3295, 0.7767, 0.7658], ["O", 0.0281, 0.0145, 0.4961], ["Y", 0.9585, 0.2017, 0.4616], ["Be", 0.3742, 0.8726, 0.5847], ["O", 0.8863, 0.7692, 0.0865], ["O", 0.6311, 0.1507, 0.2283], ["O", 0.0317, 0.6419, 0.2563], ["Y", 0.5998, 0.5182, 0.495], ["O", 0.8366, 0.55, 0.1442], ["O", 0.0824, 0.26, 0.6047], ["O", 0.4172, 0.2218, 0.4517], ["O", 0.3851, 0.1667, 0.8168], ["Y", 0.2483, 0.2079, 0.1619]]}, "run_times": ["r²SCAN and HSE06 on the channel's crystal in our DFT code (4 atoms): 11 s on 16 vCPUs (Intel Xeon).", "melt, quench and vibrations of the glass with PET-MAD, 6 runs (117 atoms): 1,626 to 2,444 s each on 4 vCPUs (AMD EPYC).", "r²SCAN relaxation of the glass in our DFT code, 6 runs (117 atoms): 111 to 686 s each on 16 vCPUs (AMD EPYC, Intel Xeon).", "levels of the glass in our DFT code, once with HSE06 and twice with dielectric-dependent PBE0, 6 runs (117 atoms): 167 to 436 s each on 16 vCPUs (AMD EPYC, Intel Xeon).", "melt and quench of the insulator on the channel with PET-MAD, 10 runs (303 atoms): 709 to 1,813 s each on 16 vCPUs (AMD EPYC, Intel Xeon).", "r²SCAN relaxation of the stack in our DFT code, 10 runs (393 atoms): 286 to 1,005 s each on 16 vCPUs (AMD EPYC, Intel Xeon)."]}